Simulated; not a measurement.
{"formula": "CaLaAg2", "space_group": "P4/mmm", "property": "Bader charges", "method": {"name": "r²SCAN, with Bader's analysis of the density", "program": "our DFT code", "known_error": "In our tests on over 100 crystals, our DFT code's and VASP's mean charges of an element differed by 0.01 e in the median, and by about 0.3 e at most, in perchlorates, where our DFT code's match a calculation with all the electrons."}, "notes": ["A Bader charge is not an oxidation state: in a salt it's usually smaller, and in an alloy it also counts how the atoms share the space.", "Our own script averages the atoms' charges, and gives any maximum of the density on a bond between two like atoms of a non-metal or metalloid to those atoms.", "Electrons between the atoms, as in an electride, count as an atom's unless the density has a maximum there."], "values": {"mean_charges_e": {"Ca": 1.34, "La": 1.3, "Ag": -1.32}, "mean_basin_volumes_Å3": {"Ca": 15.4, "La": 24.6, "Ag": 32.8}}, "structure": {"cell": {"a": 3.731, "c": 7.599}, "sites": [["Ca", "1a", 0, 0, 0], ["La", "1b", 0, 0, 0.5], ["Ag", "2h", 0.5, 0.5, 0.246]], "relaxed_in": "r²SCAN", "starting_structure": "a calculated one from the Open Quantum Materials Database"}, "ground_state": {"method": "r²SCAN", "program": "our DFT code", "energy_above_hull_meV_per_atom": 26, "magnetic_order": "none"}, "notes_on_the_results": {"notes": ["The remaining notes are on the crystal's structure and ground state.", "The crystal lies 26 meV per atom above another structure of this formula, one from the Materials Project in space group Fm-3m."]}, "run_times": {"this_property": ["Our DFT code, r²SCAN single point with Bader charges (4 atoms, 1,944 k-points): 34 s on 4 vCPUs (Intel Xeon)."]}}